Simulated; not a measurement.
{"formula": "Na3Sc2NpSe6", "space_group": "C2/m", "property": "relaxed structure and formation energy", "method": {"name": "r²SCAN", "program": "dft", "known_error": "On compounds of Pa to Cm in our tests, with or without rVV10, it missed over 50 measured formation enthalpies by 0.07 to 0.08 eV per atom and 147 volumes by 2.2% on average."}, "notes": ["A learned potential took the relaxation's first steps, and DFT finished it. No distortion of lower symmetry was looked for, except any that an order of spins or orbitals brings, so the crystal may be unstable against one.", "The values with spin–orbit coupling rest on a further run, with no atom moved and the spins started along c. All the others leave it out. With Pa to Cm we haven't tested the coupling's effect on the formation energy against measurement, and it can differ much between functionals and between programs.", "The hull is built from a list of measured and predicted phases of these elements, in the same method. Most of those were relaxed by a learned potential and then loosely by DFT, which in a few left the potential's cell as it was.", "In our tests the cohesive energies of 22 transition metals missed by 0.4 eV per atom on average, and a compound carries its elements' errors in proportion.", "In our tests the cohesive energies of Th to Cm missed by up to 1 eV per atom.", "A label such as Na1 counts that element's sites, in the structure's order.", "Our list of phases has no other structure of this formula, so none was compared.", "A partly filled 5f shell has several states in r²SCAN, and a calculation can end in one that is up to 0.1 eV per atom above the lowest, with another gap and another ranking of the magnetic orders.", "The moments on neptunium are the spins alone, without the orbital moment, which opposes the spin and is usually as large or larger. The real moments on neptunium, and their order, may be quite different, or they may vanish.", "Neptunium has no stable isotope, so this crystal is radioactive.", "With spin–orbit coupling a gap in r²SCAN is usually too narrow, so it needn't be nearer the real one than the gap without.", "r²SCAN can choose the wrong magnetic order, or give one to a crystal that really has none."], "caution": "Some of these results are doubtful; see the notes after them.", "values": {"formation_energy_eV_per_atom": -1.813, "energy_above_hull_meV_per_atom": 13, "cohesive_energy_eV_per_atom": 4.38, "band_gap_eV": 0.93, "gap_is_direct": false, "least_direct_gap_eV": 0.95, "density_g_per_cm3": 4.93, "volume_Å3_per_atom": 24.42, "magnetic_order": "antiferromagnetic", "kind_of_order_is_decided_in_this_method": false, "net_moment_μB_per_formula_unit": 0.0, "formation_energy_with_spin_orbit_eV_per_atom": -1.796, "band_gap_with_spin_orbit_eV": 0.72, "dimensions_of_bonding": 3, "is_polar": false, "nearest_neighbours_Å": {"Sc–Se": 2.74, "Na–Se": 2.91, "Np–Se": 2.91}, "neighbours": {"Na1": "6 Se (2 at 2.91 and 4 at 3.06 Å) [NaSe₆ octahedron, angles 82 to 98°]", "Na2": "6 Se (2 at 2.94, 2 at 3.03 and 2 at 3.07 Å) [NaSe₆ octahedron, angles 82 to 98°]", "Sc": "6 Se (2 at 2.74, 2 at 2.75 and 2 at 2.76 Å) [ScSe₆ octahedron, angles 85 to 92°]", "Np": "6 Se at 2.91 Å [NpSe₆ octahedron, angles 85 to 95°]", "Se1": "2 Sc at 2.76 Å, 3 Na (1 at 2.91 and 2 at 3.03 Å) and 1 Np at 2.91 Å", "Se2": "2 Sc at 2.74 and 2.75 Å, 1 Np at 2.91 Å and 3 Na (1 at 2.94, 1 at 3.06 and 1 at 3.07 Å)"}, "shortest_distances_of_other_pairs_Å": {"Na–Na": 3.96}, "lowest_mixture_of_other_formulas": [{"formula": "NaScSe2", "space_group": "R-3m", "share_of_atoms": 0.667, "formation_energy_eV_per_atom": -1.843, "structure_is_by_analogy": true}, {"formula": "NaNpSe2", "space_group": "R-3m", "share_of_atoms": 0.333, "formation_energy_eV_per_atom": -1.793, "structure_is_from": "OQMD"}], "energy_above_that_mixture_meV_per_atom": 13}, "structure": {"cell": {"a": 6.994, "b": 12.141, "c": 7.291, "beta": 108.82}, "sites": [["Na", "2a", 0, 0, 0], ["Na", "4g", 0, 0.3367, 0], ["Sc", "4h", 0, 0.1678, 0.5], ["Np", "2d", 0, 0.5, 0.5], ["Se", "4i", 0.2234, 0, 0.7251], ["Se", "8j", 0.2507, 0.3239, 0.7244]], "relaxed_in": "r²SCAN", "before_relaxation": {"source": "a calculated one from the Alexandria database", "space_group": "C2/m", "cell": {"a": 6.986, "b": 12.108, "c": 7.355, "beta": 108.54}, "sites": [["Na", "2a", 0, 0, 0], ["Na", "4g", 0, 0.3357, 0], ["Sc", "4h", 0, 0.1671, 0.5], ["Np", "2d", 0, 0.5, 0.5], ["Se", "4i", 0.2271, 0, 0.7231], ["Se", "8j", 0.2481, 0.3263, 0.7228]]}}, "notes_on_the_results": {"notes": ["Through its 6 Se, each Na shares edges with 6 Na, 4 Sc and 2 Np, and corners with 4 Sc and 2 Np. Through its 6 Se, Sc shares edges with 6 Na, 3 Sc and 3 Np, and corners with 6 Na. Through its 6 Se, Np shares edges with 6 Na and 6 Sc, and corners with 6 Na.", "The formation energy is relative to bcc Na, hcp Sc (ferromagnetic in r²SCAN, unlike the real metal; the moments lower that metal by about 40 meV per Sc atom), α-Np and trigonal Se.", "The magnetic order is undecided, since the states that were compared may fill their orbitals differently.", "Its gap is called direct or indirect in the zone of the magnetic cell, which is twice as large as the crystal's primitive cell and folds its bands. r²SCAN puts the filled 5f levels of neptunium too high and the empty ones too low, so the real gap may be much wider than r²SCAN's.", "Its band edges weren't searched for again with spin–orbit coupling, so its gap with that may be too wide."]}, "run_times": {"relaxation_and_ground_state": ["The learned potential PET-OMat, first guess at the structure, which DFT may not use (12 atoms): 9 s on 4 vCPUs (AMD EPYC).", "r²SCAN single point, 4 runs (12 atoms, spin-polarised): from 25 s (40 k-points, light settings) to 83 s (36 k-points) on 4 vCPUs, summing to 3.0 min.", "r²SCAN single point, 9 runs (spin-polarised): from 15 s (24 atoms, 20 k-points, light settings) to 5.7 min (24 atoms, 72 k-points) on 16 vCPUs, summing to 14 min.", "r²SCAN relaxation, 2 runs (spin-polarised): 83 s (12 atoms, 80 k-points, 5 steps) and 2.2 min (24 atoms, 40 k-points, 2 steps) on 16 vCPUs.", "r²SCAN relaxation (24 atoms, 40 k-points, spin-polarised, 4 steps): 15 min on 32 vCPUs (AMD EPYC).", "r²SCAN relaxation, with its SCF unconverged (24 atoms, 40 k-points, spin-polarised): 7.0 min on 16 vCPUs (Intel Xeon).", "r²SCAN single point with band energies, 3 runs (24 atoms, spin-polarised): from 7.3 min (18 k-points, bands at 13 k-points) to 17 min (72 k-points, bands at 16 k-points) on 16 vCPUs (Intel Xeon), summing to 36 min.", "r²SCAN+SOC single point with band energies (24 atoms, 18 k-points, bands at 13 k-points): 47 min on 16 vCPUs (Intel Xeon).", "Together these used 37 vCPU-hours."]}}